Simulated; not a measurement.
{"formula": "Lu5Si3", "space_group": "P6_3/mcm", "property": "relaxed structure and ground state", "method": {"name": "optB88-vdW", "program": "VASP 6.6.1", "in_general": "The crystal is relaxed with density functional theory in VASP, a plane-wave PAW code, using optB88-vdW, a nonlocal van der Waals functional, with spin. DFT starts from a learned potential's guess (PET-MAD or PET-OMat) where that lies near the starting structure, and from the starting structure too where the guess goes far. A few collinear magnetic orders are tried wherever a moment survives, and the relaxation keeps the starting symmetry unless such an order lowers it. All this is at 0 K, for perfectly ordered crystals, without zero-point energy, spin–orbit coupling or a Hubbard U. VASP gives the energies, forces and stresses, and our own optimiser moves the atoms and the cell, with the stress corrected for the finite cutoff."}, "structure": {"cell": {"a": 8.2, "c": 6.14}, "sites": [["Lu", "4d", "1/3", "2/3", 0], ["Lu", "6g", 0.241, 0, 0.25], ["Si", "6g", 0.6056, 0, 0.25]], "relaxed_in": "optB88-vdW", "starting_structure": "a measured one from the Crystallography Open Database", "before_relaxation": {"space_group": "P6_3/mcm", "cell": {"a": 8.2, "c": 6.142}, "sites": [["Lu", "4d", "1/3", "2/3", 0], ["Lu", "6g", 0.2412, 0, 0.25], ["Si", "6g", 0.6045, 0, 0.25]]}}, "values": {"volume_Å3_per_atom": 22.35, "density_g_per_cm3": 8.91, "formation_energy_eV_per_atom": -0.686, "band_gap_eV": 0.0, "magnetic_order": "none"}, "measured": ["Measured at an unlisted temperature: a = 8.200 Å and c = 6.142 Å (Zeitschrift für Naturforschung B 59, 969, 2004; COD 7222809). The relaxed volume is the same. In the measured cell, the relaxed fractional coordinates put every atom within 0.01 Å of its measured place."], "notes_on_the_results": {"notes": ["Relaxed Lu₅Si₃: space group P6_3/mcm, 16 atoms in the primitive cell, 22.35 Å³ per atom, 8.91 g/cm³", "Neighbours: Lu1 has 6 Si at 2.95 Å and 8 Lu (2 at 3.07 and 6 at 3.53 Å). Lu2 has 5 Si (2 at 2.82, 1 at 2.99 and 2 at 3.32 Å) and 10 Lu (2 at 3.42, 4 at 3.53 and 4 at 3.65 Å). Si has 9 Lu at 2.82 to 3.32 Å. The shortest Si–Si distance is 3.53 Å.", "Formation energy: −0.686 eV per atom, from hcp Lu (space group P6_3/mmc) and Si (space group Fd-3m).", "Magnetism: no moments. No lower state came from starting with parallel spins.", "Band gap (optB88-vdW): none, so it is a metal. The density of states at the Fermi level, averaged over about 0.1 eV, is 0.50 per eV per atom."]}, "run_times": {"this_calculation": ["The learned potential PET-MAD, first guess at the structure, which DFT may not use (16 atoms): 11 s on 4 vCPUs (AMD EPYC).", "VASP, optB88-vdW single point, 4 runs (16 atoms): from 85 s (3×3×3 k-mesh, spin-polarised, light settings) to 2.6 min (80 k-points, spin-polarised, light settings) on 32 vCPUs, summing to 7.7 min.", "The learned potential PET-OMat, finite-difference Hessian to precondition DFT's relaxation (16 atoms): 14 s on 4 vCPUs (AMD EPYC).", "VASP, optB88-vdW relaxation (16 atoms, 80 k-points, 9 steps): 14 min on 32 vCPUs (AMD EPYC).", "VASP, optB88-vdW single point with band energies (16 atoms, 175 k-points, bands at 64 k-points): 6.6 min on 32 vCPUs (AMD EPYC).", "Together these used 15 vCPU-hours."]}}